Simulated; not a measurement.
{"formula": "Ga3AlN4", "space_group": "Cm", "property": "point defect", "of": {"defect": "Mg on Al's site"}, "method": {"name": "HSE06 supercell at one k-point, with the atoms held where r²SCAN left them after a search in PBEsol, and corrected for its size", "program": "VASP 6.6.1, with our DFT code for the band gap and the permittivities, and pydefect 0.10.1 for the correction", "known_error": "Only two deep acceptors' levels were checked, which were 0.06 and 0.13 eV deeper than measured; it binds localised holes less deeply than our study in r²SCAN, by up to 2 eV in the widest gaps."}, "notes": ["Charges from +1 to −1 were calculated, in a supercell of 72 atoms whose images lie 9.5 Å apart. There, at one mean-value k-point, away from Γ, VASP relaxed eight defect structures with PBEsol, and then, with r²SCAN, the best at each charge that the defect held. A relaxation stops, often at its first step in the second functional, once it is predicted to gain under 4 meV more in the first or 8 meV in the second, and that gain is counted. One that runs out of steps may have up to 50 meV left. The size correction (after Kumagai and Oba) uses a static permittivity of 9.0 to 10.1 by axis.", "Only the nearest neighbours are listed, so longer bonds may be left out.", "The remaining notes are on the crystal's structure and ground state.", "The gap in r²SCAN is typically 20 to 30% too narrow, by our tests."], "caution": "Some of these results are doubtful; see the notes after them.", "values": {"host_band_gap_eV": 3.73, "stable_charges": [0, -1], "further_charges_may_be_stable": true, "transition_levels": [{"charges": "0/-1", "above_valence_band_eV": null, "below_conduction_band_eV": null}]}, "structure": {"cell": {"a": 11.647, "b": 3.164, "c": 5.477, "beta": 118.05}, "sites": [["Ga", "2a", 0, 0, 0], ["Ga", "2a", 0.2487, 0, 0.5817], ["Ga", "2a", 0.498, 0, 0.4964], ["Al", "2a", 0.7482, 0, 0.0808], ["N", "2a", 0.1908, 0, 0.1837], ["N", "2a", 0.4379, 0, 0.7712], ["N", "2a", 0.6879, 0, 0.6937], ["N", "2a", 0.9332, 0, 0.2651]], "relaxed_in": "r²SCAN", "starting_structure": "an ordered model of a disordered alloy, made by putting other elements into a structure from the Materials Project or the Crystallography Open Database and relaxing it with the learned potential PET-OMat"}, "ground_state": {"method": "r²SCAN", "program": "our DFT code", "energy_above_hull_meV_per_atom": 4, "magnetic_order": "none"}, "notes_on_the_results": {"notes": ["VASP then ran HSE06 on two of the defect's structures and on the perfect cell, with the atoms held. Those are the states that were stable in r²SCAN or might become so, and the hybrid hasn't tested any other charge. The valence-band top is the perfect cell's highest level, moved by r²SCAN's step from its k-point to the true top, and the gap of 3.7 eV is HSE06's by our DFT code.", "As the Fermi level rises through the gap, the defect's charge goes from 0 to −1. (0/−1) isn't settled: at a charge of 0, the study in r²SCAN, with self-interaction taken out, traps its hole, and the hybrid binds it less than that study does, and by under 0.6 eV if at all, on a structure from that study. It isn't known whether the defect can turn positive.", "Counting from the valence-band top, the study from r²SCAN's energies, in the same gap, has (0/−1) at 0.52 eV. That study's energy at a charge of 0 isn't plain r²SCAN's, whose self-interaction tends to spread a carrier. The trapped hole's energy is taken from its orbital, as calculated in the same structure without that carrier.", "At a charge of −1, it has 4 N at 2.03 Å, where Al had 4 N at 1.90 Å.", "With self-interaction taken out, the study in r²SCAN traps a hole 0.52 eV from the valence-band top, at a charge of 0. Methods can differ by half an eV or more on such a carrier, even on one structure.", "These further numbers aren't settled. A state at a charge of 0 isn't counted, since a carrier is bound less than in r²SCAN with its self-interaction taken out. If it is counted, then by HSE06's own states, at 0 and −1, (0/−1) lies 0.29 eV above the valence-band top. The energy of so spread a hole depends on the cell. At its one k-point, the perfect crystal's highest filled level lies 0.15 eV below the valence-band top, and the hole gains up to 0.16 eV by exchange with itself.", "No starting structure put a second hole into the first one's distortion, so a state with two may lie lower than any here, which would deepen its level or add one.", "HSE06 often makes so wide a gap too narrow, by a few tenths of an eV or, in the widest, by over 2 eV, so levels may lie further from one edge or both than is given, and one just inside the true gap may be missed.", "Another form of this crystal is 1 meV per atom lower, so this one may be unstable to a distortion that this supercell can't hold."]}, "run_times": {"this_property": ["Our DFT code, r²SCAN single point (8 atoms, 120 k-points): 7 s on 4 vCPUs (AMD EPYC).", "Our DFT code, HSE06 single point (8 atoms, 135 k-points): 28 s on 16 vCPUs (AMD EPYC).", "Our DFT code, r²SCAN single point with band energies (8 atoms, 243 k-points, bands at 4 k-points): 7 s on 4 vCPUs (AMD EPYC).", "Our DFT code, r²SCAN DFPT Γ-point phonons, permittivity and Born charges with their ground state (8 atoms, 200 k-points, further k-points of its own for the field's response): 19 s on 16 vCPUs (AMD EPYC).", "pydefect, finite-size charge corrections, 12 runs: 2 to 3 s each on 4 vCPUs, summing to 26 s.", "Its runs, timed or not, include those on the perfect crystal, and the semilocal search for the defect's structures."]}}